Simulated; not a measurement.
{"formula": "MnTi4N5", "space_group": "I4/m", "property": "orbital make-up of the electronic states", "method": {"name": "r²SCAN, with Löwdin's projections of the states", "program": "our DFT code", "known_error": "In our tests on 61 crystals, our DFT code and VASP agreed within 0.05 eV on a centre and 1 point on a share nine times in ten, but another choice of orbitals often changes a share by 10 to 60% of itself, and typically moves a centre by 0.1 eV, or by 0.3 for an early metal's d and 0.7 for a metal's p."}, "notes": ["Our DFT code projects the states on free atoms' orbitals, made orthogonal by Löwdin's method, and our own script averages over energy, so counts and shares are approximate.", "A shell's centre is the mean energy of the middle 80% of its filled states, over all its element's atoms, and its marks are the means around their 10% and 90% points. Its count includes its share of the bonds, so a formally empty shell has one too.", "What a shell has below the lowest energy that is counted, as in the 2s bands of N, O and F, is left out, so its count can be short.", "Energies are from the Fermi level, and states are counted down to −12 eV. A shell may have gaps between its marks, so its centre is a mean and needn't be a level. Weight in a distant band can pull a mark far out, and the centre too.", "Densities of states are of both spins, and are converged to about 5%, except beside narrow peaks and in dips. Those at the Fermi level are averaged over about 0.1 eV, so beside a steep edge they take in its tail.", "The rest of the states lies in shells that aren't named, such as most elements' outer s, or in no orbital, as between the atoms. Most metals' empty p shells aren't projected on, so their neighbours' counts and shares take in part of that weight.", "The remaining notes are on the crystal's structure and ground state.", "r²SCAN can give a metal moments that are too large, or that the real one lacks, and can choose the wrong order."], "structure": {"cell": {"a": 6.726, "c": 4.213}, "sites": [["Mn", "2a", 0, 0, 0], ["Ti", "8h", 0.1995, 0.3937, 0], ["N", "2b", 0, 0, 0.5], ["N", "8h", 0.1001, 0.6947, 0]], "relaxed_in": "r²SCAN", "starting_structure": "a calculated one from the Alexandria database"}, "values": {"filled_shells": {"Mn 3d": {"electrons_per_atom": 5.3, "centre_eV": -3.48, "lower_mark_eV": -6.3, "upper_mark_eV": -0.9}, "Ti 3d": {"electrons_per_atom": 2.4, "centre_eV": -4.15, "lower_mark_eV": -6.9, "upper_mark_eV": -0.5}, "N 2p": {"electrons_per_atom": 4.2, "centre_eV": -5.4, "lower_mark_eV": -7.1, "upper_mark_eV": -3.1}}, "states_at_the_fermi_level_per_eV_per_atom": 0.37, "mean_states_per_eV_per_atom_in_ranges_from_the_fermi_level": {"−1.5 to 0 eV": 0.31, "−0.3 to 0 eV": 0.31, "0 to 0.3 eV": 0.43, "0 to 1.5 eV": 0.63}, "shares_at_the_fermi_level_percent": {"Ti 3d": 70, "N 2p": 15, "Mn 3d": 12, "the rest": 3}, "states_at_the_fermi_level_per_eV_per_atom_of_its_element": {"Mn 3d": 0.46, "Ti 3d": 0.65, "N 2p": 0.11}}, "ground_state": {"method": "r²SCAN", "program": "our DFT code", "energy_above_hull_meV_per_atom": 21, "magnetic_order": "antiferromagnetic"}, "notes_on_the_results": {"notes": ["Within 1.5 eV of the Fermi level the density of states, per eV and atom and averaged over about 0.1 eV, is highest (1.06) at the upper end of that range. Within 1.5 eV of the Fermi level it is lowest (0.12) at the lower end of that range."]}, "run_times": {"this_property": ["Our DFT code, r²SCAN single point with density of states (20 atoms, 324 k-points, 2,023-point k-mesh for the density of states, spin-polarised): 85 s on 16 vCPUs (AMD EPYC)."]}}